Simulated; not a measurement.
{"formula": "Hg3ZnS4", "space_group": "P-43m", "property": "point defect", "of": {"defect": "S on Hg's site"}, "method": {"name": "HSE06 supercell at one k-point, with the atoms held where r²SCAN+rVV10 left them after a search in PBEsol, and corrected for its size", "program": "VASP 6.6.1, with our DFT code for the band gap and the permittivities, and pydefect 0.10.1 for the correction", "known_error": "This sort of defect wasn't checked systematically, but donors' levels deeper than 0.1 eV were 0.3 eV from measured ones on average, and anion vacancies' 0.5 eV."}, "notes": ["Charges from +4 to −2 were calculated, in a supercell of 48 atoms whose images lie 10.0 Å apart. There, at one mean-value k-point, away from Γ, VASP relaxed 29 defect structures with PBEsol, and then, with r²SCAN+rVV10, the best at each charge that the defect held. A relaxation stops, often at its first step in the second functional, once it is predicted to gain under 4 meV more in the first or 8 meV in the second, and that gain is counted. One that runs out of steps may have up to 50 meV left. The size correction (after Kumagai and Oba) uses a static permittivity of 18.5, from our DFT code's perturbation theory with r²SCAN. That functional gives this crystal a direct gap of only 0.44 eV, so the permittivity is a rough one, from a coarse k-mesh that avoids the points of high symmetry.", "Only the nearest neighbours are listed, so longer bonds may be left out."], "caution": "Some of these results are doubtful; see the notes after them.", "structure": {"cell": {"a": 5.757}, "sites": [["Hg", "3c", 0, 0.5, 0.5], ["Zn", "1a", 0, 0, 0], ["S", "4e", 0.2343, 0.2343, 0.2343]], "relaxed_in": "r²SCAN+rVV10", "starting_structure": "a calculated one from the Alexandria database"}, "values": {"host_band_gap_eV": 1.04, "stable_charges": [2, 1, 0], "transition_levels": [{"charges": "+2/+1", "above_valence_band_eV": 0.01, "below_conduction_band_eV": 1.03}, {"charges": "+1/0", "above_valence_band_eV": 0.54, "below_conduction_band_eV": 0.5}]}, "ground_state": {"method": "r²SCAN+rVV10", "program": "our DFT code", "energy_above_hull_meV_per_atom": 42, "magnetic_order": "none"}, "notes_on_the_results": {"notes": ["VASP then ran HSE06 on six of the defect's structures and on the perfect cell, with the atoms held. Those are the states that were stable in r²SCAN or might become so, and the hybrid hasn't tested any other charge. The valence-band top is the perfect cell's highest level, moved by r²SCAN's step from its k-point to the true top, and the gap of 1.0 eV is HSE06's by our DFT code. These values leave out spin–orbit coupling, which narrows the ground state's gap by 0.04 eV.", "As the Fermi level rises through the gap, the defect's charge goes from +2 to +1, then 0. (+2/+1) lies 0.01 eV above the valence-band top and 1.03 eV below the conduction-band bottom. (+1/0) lies 0.54 eV above the valence-band top and 0.50 eV below the conduction-band bottom. No negative state was found to be stable in the gap.", "Counting from the valence-band top, the study from r²SCAN+rVV10's energies, in the same gap, has (+2/+1) at 0.16 eV; (+1/0) at 0.55 eV.", "At a charge of +2, it has 2 S at 2.02 to 2.05 Å, where Hg had 4 S at 2.55 Å (of which 2 S are now 2.88 Å away), and lies 0.5 Å off the site. At a charge of +1, with one unpaired electron and 38% of the atoms' spin on one S, it has 2 S at 2.05 Å, where Hg had 4 S at 2.55 Å (of which 2 S are now 3.00 Å away), and lies 0.7 Å off the site. At a charge of 0, it has 2 S at 2.07 to 2.15 Å, where Hg had 4 S at 2.55 Å (of which 2 S are now 2.93 to 3.25 Å away), and lies 0.9 Å off the site.", "That near the valence-band top, and at so high a charge, (+2/+1) may not lie in the gap at all, given the error of the correction for the cell's size.", "The remaining notes are on the crystal's structure and ground state.", "In r²SCAN+rVV10, a gap as narrow as this crystal's is often half the real one, or less."]}, "run_times": {"this_property": ["Our DFT code, r²SCAN single point, 2 runs (8 atoms): 4 s (54 k-points) and 6 s (256 k-points) on 4 vCPUs (AMD EPYC).", "Our DFT code, r²SCAN single point with band energies, 3 runs (8 atoms): from 5 s (128 k-points, bands at 2 k-points) to 12 s (128 k-points, bands at 48 k-points) on 4 vCPUs (AMD EPYC), summing to 25 s.", "Our DFT code, HSE06 single point with band energies (8 atoms, 5×5×5 k-mesh, bands at 2 k-points): 45 s on 16 vCPUs (AMD EPYC).", "Our DFT code, r²SCAN DFPT permittivity and Born charges with their ground state (8 atoms, 54 k-points): 1.7 min on 4 vCPUs (AMD EPYC).", "Our DFT code, r²SCAN DFPT Γ-point phonons with their ground state (8 atoms, 54 k-points): 9.4 min on 4 vCPUs (AMD EPYC).", "pydefect, finite-size charge corrections, 34 runs: 2 to 3 s each on 4 vCPUs, summing to 70 s.", "Its runs, timed or not, include those on the perfect crystal, and the semilocal search for the defect's structures."]}}